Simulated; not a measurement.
{"formula": "Lu2WO6", "space_group": "P2/c", "property": "point defect", "of": {"defect": "F on O's site", "site": ["O", "4g", 0.012, 0.142, 0.8863]}, "method": {"name": "r²SCAN supercell at one k-point, searched from several starting structures in PBEsol, relaxed in VASP, given its energies by single points in our DFT code, corrected for its size, and set against HSE06's band edges", "program": "VASP 6.6.1 for the supercells' structures, with our DFT code for their energies, our DFT code for the band edges and the permittivity, and pydefect 0.10.1 for the correction", "known_error": "Twenty donors' levels were 0.15 eV from measured ones on average, but the seven deeper than 0.1 eV were 0.4 off and the worst 1.4; formation energies were 0.5 eV off for Schottky and Frenkel pairs, nearly all in halides, and a like calculation of neutral oxygen vacancies was 0.8 eV off. All those tests but the oxygen vacancies' had VASP's energies for the supercells, and not our DFT code's. The cells weren't relaxed again in our DFT code, which would usually change the energies only slightly. A capture's relaxation and emission peak are more sensitive to that."}, "notes": ["Only the nearest neighbours are listed, so longer bonds may be left out. In such a compound of W, HSE06's gap may be too wide as well as too narrow, and the levels' depths err with it. The edges' error also passes into the formation energies of charged states, and of those with a shallow or localised carrier.", "The remaining notes are on the crystal's structure and ground state.", "In a wide-gap oxide of Ti, V, Nb, Ta, Mo or W, the gap in r²SCAN is typically 0 to 15% below the measured edge of absorption, by our tests.", "With spin–orbit coupling a gap in r²SCAN is usually too narrow, so it needn't be nearer the real one than the gap without."], "caution": "Some of these results are doubtful; see the notes after them.", "values": {"host_band_gap_eV": 4.71, "stable_charges": [1, 0], "further_charges_may_be_stable": true, "transition_levels": [{"charges": "+1/0", "above_valence_band_eV": 3.57, "below_conduction_band_eV": 1.14, "kind": "electron localised at the defect"}], "formation_energy_with_fermi_level_at_valence_band_top_eV": {"+1": -2.94, "0": 0.63}, "formation_energy_with_fermi_level_in_mid_gap_eV": -0.58, "growth_for_these_energies": {"favours_the_defect": "most", "chemical_potentials_from_elements_at_0_K_eV": {"F": -4.08, "O": -3.15}, "in_equilibrium_with": ["elemental W", "solid LuF₃ (structure by analogy)"]}, "unpaired_electrons": {"+1": 0, "0": 1}, "capture_of_a_carrier": {"charge_before": 0, "captures": "hole", "zero_phonon_line_eV": 3.57, "relaxation_energy_eV": 0.87, "mean_phonon_energy_meV": 78, "huang_rhys_factor": 11.2, "classical_barrier_to_nonradiative_capture_eV": 2.09, "emission_peak_if_radiative_eV": 2.7, "emission_width_at_300_K_eV": 0.64}}, "structure": {"cell": {"a": 7.536, "b": 5.258, "c": 11.195, "beta": 104.74}, "sites": [["Lu", "2e", 0, 0.1833, 0.25], ["Lu", "2f", 0.5, 0.2395, 0.25], ["Lu", "4g", 0.2963, 0.3167, 0.9213], ["W", "4g", 0.2213, 0.2438, 0.6132], ["O", "4g", 0.012, 0.142, 0.8863], ["O", "4g", 0.1326, 0.3466, 0.4499], ["O", "4g", 0.2105, 0.4827, 0.2291], ["O", "4g", 0.2894, 0.036, 0.7744], ["O", "4g", 0.3476, 0.0332, 0.0696], ["O", "4g", 0.4396, 0.4588, 0.604]], "relaxed_in": "r²SCAN", "starting_structure": "a measured one from the Crystallography Open Database"}, "ground_state": {"method": "r²SCAN", "program": "our DFT code", "energy_above_hull_meV_per_atom": 0, "magnetic_order": "none"}, "notes_on_the_results": {"notes": ["Charges from +1 to −1 were calculated, in a supercell of 72 atoms whose images lie 9.2 Å apart. There, at one mean-value k-point, away from Γ, VASP relaxed twelve defect structures with PBEsol, and then, with r²SCAN, the best at each charge that the defect held. A relaxation stops, often at its first step in the second functional, once it is predicted to gain under 4 meV more in the first or 8 meV in the second, and that gain is counted. One that runs out of steps may have up to 50 meV left. The size correction (after Kumagai and Oba) uses a static permittivity of 16 to 29 by axis. Of three sites it is on the one that is lowest at a charge of +1, by 0.03 and 0.03 eV in PBEsol. Its other charges were started only there, and on another site its levels may differ. Of the six sites that O has, only three were calculated.", "Aligned by the mean electrostatic potential, HSE06's valence-band top lies 0.84 eV below r²SCAN's, and its conduction-band bottom 0.44 eV above r²SCAN's, whose gap is 3.43 eV with the supercell's settings. These values leave out spin–orbit coupling, which narrows the ground state's gap by 0.16 eV. Unless it is said below, a deep level stays put while those edges move, so its depth changes by that edge's shift.", "The formation energies and levels are from single points in our DFT code with r²SCAN, at the same k-point, on the structures that VASP relaxed: the perfect cell's and the defect's at charges of +1, 0 and −1, and also as the trapped electron distorts it. The elements' energies are our DFT code's too, as the chemical potentials are. The structures, the spins, the orbitals that decide which states count and the relaxation that follows a capture are VASP's. So are r²SCAN's own gap and band edges above, and the energy by which the perfect crystal traps a carrier, which therefore compares only roughly with the energies here.", "At the level (+1/0) the electron is localised on a single W (one with 1 F and 5 O neighbours). Its energy is taken from the orbital that it fills, in the distorted cell with that orbital empty, since r²SCAN would spread it out, and moves with the conduction-band bottom from r²SCAN to HSE06. It isn't known whether the defect can turn negative, since no starting structure put a second electron into the first one's distortion.", "At a charge of +1, it has 1 W at 2.06 Å, 2 Lu at 2.33 Å and 1 O at 2.51 Å, where O had 1 W at 1.84 Å, 2 Lu at 2.28 Å and 1 O at 2.57 Å. At a charge of 0 the defect has the localised electron. 73% of its orbital is on one W, with 8% on one O nearby. The W's 5 bonds to O, of 1.82 to 2.02 Å, lengthen by between 0.00 and 0.09 Å, and its bond to F, of 2.06 Å, lengthens by 0.06 Å.", "At a charge of 0 the defect can capture a hole from the valence-band top, which frees 3.57 eV. The atoms then move, by 2.0 amu^½ Å in mass-weighted distance, and give 0.87 eV to phonons, so the emission peaks at 2.70 eV. Of that relaxation, 0.31 eV is the correction for the cell's size, mostly for the ions' polarisation beyond it. The motion and its forces are only those within the cell. By the forces that set off that motion, the phonons' mean energy is 78 meV, and so the Huang–Rhys factor is 11. That makes the band 0.61 eV wide at half its height in the cold, and 0.64 eV at 300 K. The two states' parabolas cross 2.1 eV up, which is the classical barrier to capture without light. Any error in HSE06's gap passes into these energies. Stiff modes rule the phonons' mean energy, so the Huang–Rhys factor is a lower bound. In our tests in GaN, this method's emission peaks were 0.15 to 0.9 eV too low.", "At a charge of −1 the extra electrons spread widely from each of the search's usual starting structures that settled in PBEsol, whose conduction band lies too low. So four distorted starting structures were relaxed again at a k-point where that band lies 0.06 eV higher. None gave a settled structure with those electrons localised in the gap. A DX centre isn't ruled out.", "By this method an electron also traps itself in the perfect crystal, by 0.65 eV, so no more than the rest of its depth binds it to the defect.", "F₂ and O₂ are taken as no richer than at 1000 K and 1 bar, and all else is at 0 K. With the Fermi level less than 2.94 eV above the valence-band top its energy is below zero, so it would form until it had pushed the Fermi level back.", "The remaining notes are on the crystal's structure and ground state.", "Learned potentials relaxed some other structures of this formula and put them higher, and DFT didn't calculate them, so one may still be lower.", "The ground state's band edges weren't searched for again with spin–orbit coupling, so its gap with that may be too wide."]}, "run_times": {"this_property": ["Our DFT code, r²SCAN single point, 6 runs: from 25 s (72 atoms, 1 k-point, charged cell) to 2.4 min (72 atoms, 1 k-point, spin-polarised) on 4 vCPUs (Intel Xeon), summing to 7.0 min.", "Our DFT code, HSE06 single point with band energies (36 atoms, 12 k-points, bands at 3 k-points): 3.9 min on 16 vCPUs (AMD EPYC).", "Our DFT code, r²SCAN single point with band energies (36 atoms, 50 k-points, bands at 4 k-points): 32 s on 4 vCPUs (Intel Xeon 6975P-C).", "Our DFT code, r²SCAN DFPT Γ-point phonons, permittivity and Born charges with their ground state (36 atoms, 24 k-points, further k-points of its own for the field's response): 1.8 min on 16 vCPUs (AMD EPYC).", "pydefect, finite-size charge corrections, 17 runs: 2 to 6 s each on 4 vCPUs (AMD EPYC), summing to 51 s.", "Our DFT code, r²SCAN single point with band energies (36 atoms, 50 k-points, bands at 12 k-points): 94 s on 4 vCPUs (Intel Xeon).", "Its runs, timed or not, include those on the perfect crystal, and any on an element, but not those behind its hull of competing phases."]}}